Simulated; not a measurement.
{"formula": "Sr8Sc", "space_group": "I4/mmm", "property": "electric field gradients and quadrupole couplings", "method": {"name": "r²SCAN", "program": "dft", "known_error": "In our tests on 74 crystals, none a known magnet or with a U, 83 quadrupole couplings lay typically 10% from the measured ones, but small ones can be far off, and in four salts with nearly degenerate d orbitals Fe's Mössbauer splittings were mostly 1.6 to 3 times too large."}, "notes": ["The gradients are for atoms at rest. Vzz is the tensor's principal value of largest size. A coupling is the size of eQVzz/h, for the isotope's tabulated quadrupole moment Q (Stone, IAEA, INDC(NDS)-0833, 2021). A site's number counts its element's sites in the structure's order.", "The gradients are those of the magnetic state, whose order, uneven filling of the orbitals or slight distortion can give a site a gradient or an asymmetry that the structure's symmetry forbids. Where it makes a site's atoms differ, the largest is given. An NQR line leaves out the hyperfine field of that order, which would split it.", "The remaining notes are on the crystal's structure and ground state.", "r²SCAN can give a metal moments that are too large, or that the real one lacks, and can choose the wrong order."], "caution": "Some of these results are doubtful; see the notes after them.", "structure": {"cell": {"a": 12.399, "c": 6.102}, "sites": [["Sc", "2a", 0, 0, 0], ["Sr", "8h", 0.3436, 0.3436, 0], ["Sr", "8i", 0.3221, 0, 0]], "relaxed_in": "r²SCAN", "starting_structure": "a guess, made by putting other elements into a known structure and scaling its cell"}, "values": {"sites": {"Sc": {"Vzz_1e21_V_per_m2": -2.28, "asymmetry": 0.0, "Vzz_axis": "along c", "isotope": "45Sc", "quadrupole_coupling_size_MHz": 12.1, "highest_NQR_line_MHz": 2.6}, "Sr1": {"Vzz_1e21_V_per_m2": 2.44, "asymmetry": 0.79, "isotope": "87Sr", "quadrupole_coupling_size_MHz": 18.0, "highest_NQR_line_MHz": 2.84}, "Sr2": {"Vzz_1e21_V_per_m2": -1.58, "asymmetry": 0.27, "isotope": "87Sr", "quadrupole_coupling_size_MHz": 11.6, "highest_NQR_line_MHz": 1.93}}}, "ground_state": {"method": "r²SCAN", "program": "dft", "energy_above_hull_meV_per_atom": 130, "magnetic_order": "antiferromagnetic"}, "notes_on_the_results": {"notes": ["At Sr1 and Sr2, a coarser mesh of k-points may change the gradient by up to a quarter, or by 0.04 × 10²¹ V/m² where it is small."]}, "run_times": {"this_property": ["r²SCAN single point with electric field gradients, 2 runs (18 atoms, spin-polarised): 93 s (90 k-points) and 4.6 min (216 k-points) on 16 vCPUs (AMD EPYC)."]}}